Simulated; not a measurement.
{"material": "amorphous Ti₀.₉Sc₀.₁O₁.₉₅ on 4H-SiC", "family": "amorphous insulators on GaN and silicon carbide", "design": {"channel": "4H-SiC", "host": "Ti", "guest": "Sc", "share": 0.1, "nitrogen": 0}, "what": "one periodic stack of amorphous Ti₀.₉Sc₀.₁O₁.₉₅ and 4H-SiC(0001), with two interfaces", "formula": "Sc4Ti31C120H24O80Si120", "method": "Quenched from the melt with the learned potential PET-MAD, and partly relaxed in r²SCAN with the channel's inner planes held. The barriers use this stack's line-up, HSE06 edges for the channel, and dielectric-dependent PBE0 edges for the vibrating glass. The channel is two mirrored halves, whose backs are capped with hydrogen and face each other across a gap.", "check_against_measurements": {"summary": "Barriers for holes were compared with 18 photoemission values from three groups, mostly of simple oxides on GaN. A change of insulator within one group's values was 0.63 eV off, against 1.03 eV for predicting no change, but among the metal oxides alone it was hardly better than predicting no change. Barriers for electrons failed the same check (1.6 eV off, no better than no change), and oxynitrides, the interface's own dipole and the other properties are unchecked.", "properties": {"barrier for holes": {"bar": "missed, with an error in a change of 0.63 eV, where 0.5 was allowed and predicting no change gives 1.03", "least_change_taken_as_resolved": "0.65 eV"}}, "failed": {"barrier for electrons": "an error in a change of 1.63 eV, against a bar of 0.50 and 1.60 for predicting no change"}}, "known_limit": "Against 12 measured cases on GaN and SiC, ten of this method's conduction edges were within about 0.8 eV, as often high as low. MgO's was about 3 eV too low, and that of an oxide of Al and Ti 1.5 eV too high. So a change in the barrier for electrons between insulators was no better than predicting none.", "caveats": ["By our own rule, a cell is partly crystallised if its cations' strongest Bragg peak is over half a perfect crystal's. Glassy ones have 0.15 to 0.4 of it, and some lie between.", "The hybrid's gaps of these glasses can miss those of real films by about 2 eV either way. Silica's is 9.9 eV against a measured 8.9 (Afanas'ev and Stesmans, 2000), and MgO's barriers on GaN are 2.3 eV for holes and 0.1 for electrons, against a measured 1.2 and 2.8 (Supardan and colleagues, 2019)."], "quench_ps": 13.8, "partly_crystallised": false, "strongest_bragg_peak_of_the_cations": 0.371, "barriers_ev": {"electrons": -0.8, "holes": 2.431}, "r2scan_gap_at_one_k_point_ev": 1.528, "largest_force_left_ev_angstrom": 0.131, "structure_from_learned_potential": {"lattice_angstrom": [[9.228, 5.328, 0.0], [-9.228, 5.328, 0.0], [0.0, 0.0, 44.91]], "sites_fractional": [["Si", 0.9997, 0.4989, 0.6111], ["Si", 0.1689, 0.8364, 0.61], ["Si", 0.0002, 0.9998, 0.6094], ["Si", 0.1679, 0.332, 0.6103], ["Si", 0.3341, 0.6639, 0.6103], ["Si", 0.3297, 0.1648, 0.6101], ["Si", 0.4988, 0.4966, 0.6125], ["Si", 0.6703, 0.8347, 0.6108], ["Si", 0.4989, 0.0002, 0.6116], ["Si", 0.6688, 0.3358, 0.6107], ["Si", 0.8388, 0.6694, 0.6101], ["Si", 0.8332, 0.1629, 0.611], ["C", 0.1674, 0.6668, 0.5972], ["C", 0.3342, 0.0011, 0.5958], ["C", 0.1655, 0.166, 0.5956], ["C", 0.3352, 0.4984, 0.5963], ["C", 0.5011, 0.8332, 0.5973], ["C", 0.4993, 0.3324, 0.5971], ["C", 0.6664, 0.664, 0.5979], ["C", 0.8343, 0.9993, 0.5955], ["C", 0.6678, 0.1674, 0.5974], ["C", 0.8352, 0.501, 0.5963], ["C", 0.0023, 0.835, 0.5954], ["C", 0.0002, 0.3324, 0.5971], ["Si", 0.1667, 0.6667, 0.5546], ["Si", 0.3334, 0.0003, 0.5542], ["Si", 0.1663, 0.1664, 0.554], ["Si", 0.3341, 0.4996, 0.5544], ["Si", 0.5002, 0.8335, 0.5548], ["Si", 0.4998, 0.3334, 0.5547], ["Si", 0.6661, 0.6658, 0.555], ["Si", 0.8335, 0.9999, 0.554], ["Si", 0.6667, 0.1667, 0.5548], ["Si", 0.8338, 0.5001, 0.5543], ["Si", 0.0004, 0.8337, 0.5539], ["Si", 0.9999, 0.333, 0.5547], ["C", 0.1667, 0.5, 0.5402], ["C", 0.3333, 0.8333, 0.5402], ["C", 0.1667, 1.0, 0.5402], ["C", 0.3333, 0.3333, 0.5402], ["C", 0.5, 0.6667, 0.5402], ["C", 0.5, 0.1667, 0.5402], ["C", 0.6667, 0.5, 0.5402], ["C", 0.8333, 0.8333, 0.5402], ["C", 0.6667, 1.0, 0.5402], ["C", 0.8333, 0.3333, 0.5402], ["C", 0.0, 0.6667, 0.5402], ["C", 0.0, 0.1667, 0.5402], ["Si", 0.1667, 0.5, 0.4981], ["Si", 0.3333, 0.8333, 0.4981], ["Si", 0.1667, 1.0, 0.4981], ["Si", 0.3333, 0.3333, 0.4981], ["Si", 0.5, 0.6667, 0.4981], ["Si", 0.5, 0.1667, 0.4981], ["Si", 0.6667, 0.5, 0.4981], ["Si", 0.8333, 0.8333, 0.4981], ["Si", 0.6667, 1.0, 0.4981], ["Si", 0.8333, 0.3333, 0.4981], ["Si", 0.0, 0.6667, 0.4981], ["Si", 0.0, 0.1667, 0.4981], ["C", 0.1667, 0.6667, 0.484], ["C", 0.3333, 0.0, 0.484], ["C", 0.1667, 0.1667, 0.484], ["C", 0.3333, 0.5, 0.484], ["C", 0.5, 0.8333, 0.484], ["C", 0.5, 0.3333, 0.484], ["C", 0.6667, 0.6667, 0.484], ["C", 0.8333, 0.0, 0.484], ["C", 0.6667, 0.1667, 0.484], ["C", 0.8333, 0.5, 0.484], ["C", 0.0, 0.8333, 0.484], ["C", 0.0, 0.3333, 0.484], ["Si", 0.1667, 0.6667, 0.442], ["Si", 0.3333, 0.0, 0.442], ["Si", 0.1667, 0.1667, 0.442], ["Si", 0.3333, 0.5, 0.442], ["Si", 0.5, 0.8333, 0.442], ["Si", 0.5, 0.3333, 0.442], ["Si", 0.6667, 0.6667, 0.442], ["Si", 0.8333, 0.0, 0.442], ["Si", 0.6667, 0.1667, 0.442], ["Si", 0.8333, 0.5, 0.442], ["Si", 0.0, 0.8333, 0.442], ["Si", 0.0, 0.3333, 0.442], ["C", 1.0, 0.5, 0.4281], ["C", 0.1667, 0.8333, 0.4281], ["C", 0.0, 0.0, 0.4281], ["C", 0.1667, 0.3333, 0.4281], ["C", 0.3333, 0.6667, 0.4281], ["C", 0.3333, 0.1667, 0.4281], ["C", 0.5, 0.5, 0.4281], ["C", 0.6667, 0.8333, 0.4281], ["C", 0.5, 1.0, 0.4281], ["C", 0.6667, 0.3333, 0.4281], ["C", 0.8333, 0.6667, 0.4281], ["C", 0.8333, 0.1667, 0.4281], ["Si", 1.0, 0.5, 0.3859], ["Si", 0.1667, 0.8333, 0.3859], ["Si", 0.0, 0.0, 0.3859], ["Si", 0.1667, 0.3333, 0.3859], ["Si", 0.3333, 0.6667, 0.3859], ["Si", 0.3333, 0.1667, 0.3859], ["Si", 0.5, 0.5, 0.3859], ["Si", 0.6667, 0.8333, 0.3859], ["Si", 0.5, 1.0, 0.3859], ["Si", 0.6667, 0.3333, 0.3859], ["Si", 0.8333, 0.6667, 0.3859], ["Si", 0.8333, 0.1667, 0.3859], ["C", 0.1667, 0.6667, 0.3719], ["C", 0.3333, 0.0, 0.3719], ["C", 0.1667, 0.1667, 0.3719], ["C", 0.3333, 0.5, 0.3719], ["C", 0.5, 0.8333, 0.3719], ["C", 0.5, 0.3333, 0.3719], ["C", 0.6667, 0.6667, 0.3719], ["C", 0.8333, 0.0, 0.3719], ["C", 0.6667, 0.1667, 0.3719], ["C", 0.8333, 0.5, 0.3719], ["C", 0.0, 0.8333, 0.3719], ["C", 0.0, 0.3333, 0.3719], ["H", 0.1667, 0.6667, 0.3481], ["H", 0.3333, 0.0, 0.3481], ["H", 0.1667, 0.1667, 0.3481], ["H", 0.3333, 0.5, 0.3481], ["H", 0.5, 0.8333, 0.3481], ["H", 0.5, 0.3333, 0.3481], ["H", 0.6667, 0.6667, 0.3481], ["H", 0.8333, 0.0, 0.3481], ["H", 0.6667, 0.1667, 0.3481], ["H", 0.8333, 0.5, 0.3481], ["H", 0.0, 0.8333, 0.3481], ["H", 0.0, 0.3333, 0.3481], ["Si", 0.003, 0.4987, 0.9997], ["Si", 0.1665, 0.8322, 1.0], ["Si", 0.0017, 0.9993, 0.0008], ["Si", 0.1677, 0.3333, 0.0], ["Si", 0.3341, 0.6697, 0.998], ["Si", 0.3337, 0.1636, 0.9999], ["Si", 0.5034, 0.5023, 0.9999], ["Si", 0.6656, 0.8328, 0.0002], ["Si", 0.498, 0.9986, 0.9984], ["Si", 0.6686, 0.3334, 0.9992], ["Si", 0.8346, 0.6683, 0.0005], ["Si", 0.8371, 0.1712, 0.9987], ["C", 0.1679, 0.6669, 0.0137], ["C", 0.3336, 0.9981, 0.014], ["C", 0.1689, 0.1669, 0.0139], ["C", 0.3353, 0.5024, 0.0128], ["C", 0.4999, 0.8343, 0.0135], ["C", 0.5005, 0.3329, 0.0132], ["C", 0.6686, 0.6681, 0.0146], ["C", 0.8338, 0.0011, 0.0131], ["C", 0.666, 0.1652, 0.0127], ["C", 0.8348, 0.5003, 0.0132], ["C", 0.0013, 0.8325, 0.0147], ["C", 0.002, 0.3337, 0.0147], ["Si", 0.1671, 0.6666, 0.0557], ["Si", 0.3335, 0.9994, 0.0559], ["Si", 0.1671, 0.1667, 0.056], ["Si", 0.3335, 0.5008, 0.0554], ["Si", 0.4996, 0.8335, 0.0556], ["Si", 0.5, 0.3331, 0.0557], ["Si", 0.667, 0.6671, 0.0562], ["Si", 0.8333, 0.0004, 0.0556], ["Si", 0.6664, 0.1661, 0.0553], ["Si", 0.8336, 0.4999, 0.0556], ["Si", 0.0002, 0.8329, 0.0563], ["Si", 0.0003, 0.3334, 0.056], ["C", 0.1667, 0.5, 0.07], ["C", 0.3333, 0.8333, 0.07], ["C", 0.1667, 1.0, 0.07], ["C", 0.3333, 0.3333, 0.07], ["C", 0.5, 0.6667, 0.07], ["C", 0.5, 0.1667, 0.07], ["C", 0.6667, 0.5, 0.07], ["C", 0.8333, 0.8333, 0.07], ["C", 0.6667, 1.0, 0.07], ["C", 0.8333, 0.3333, 0.07], ["C", 0.0, 0.6667, 0.07], ["C", 0.0, 0.1667, 0.07], ["Si", 0.1667, 0.5, 0.1121], ["Si", 0.3333, 0.8333, 0.1121], ["Si", 0.1667, 1.0, 0.1121], ["Si", 0.3333, 0.3333, 0.1121], ["Si", 0.5, 0.6667, 0.1121], ["Si", 0.5, 0.1667, 0.1121], ["Si", 0.6667, 0.5, 0.1121], ["Si", 0.8333, 0.8333, 0.1121], ["Si", 0.6667, 1.0, 0.1121], ["Si", 0.8333, 0.3333, 0.1121], ["Si", 0.0, 0.6667, 0.1121], ["Si", 0.0, 0.1667, 0.1121], ["C", 0.1667, 0.6667, 0.1262], ["C", 0.3333, 0.0, 0.1262], ["C", 0.1667, 0.1667, 0.1262], ["C", 0.3333, 0.5, 0.1262], ["C", 0.5, 0.8333, 0.1262], ["C", 0.5, 0.3333, 0.1262], ["C", 0.6667, 0.6667, 0.1262], ["C", 0.8333, 0.0, 0.1262], ["C", 0.6667, 0.1667, 0.1262], ["C", 0.8333, 0.5, 0.1262], ["C", 0.0, 0.8333, 0.1262], ["C", 0.0, 0.3333, 0.1262], ["Si", 0.1667, 0.6667, 0.1682], ["Si", 0.3333, 0.0, 0.1682], ["Si", 0.1667, 0.1667, 0.1682], ["Si", 0.3333, 0.5, 0.1682], ["Si", 0.5, 0.8333, 0.1682], ["Si", 0.5, 0.3333, 0.1682], ["Si", 0.6667, 0.6667, 0.1682], ["Si", 0.8333, 0.0, 0.1682], ["Si", 0.6667, 0.1667, 0.1682], ["Si", 0.8333, 0.5, 0.1682], ["Si", 0.0, 0.8333, 0.1682], ["Si", 0.0, 0.3333, 0.1682], ["C", 1.0, 0.5, 0.1821], ["C", 0.1667, 0.8333, 0.1821], ["C", 0.0, 0.0, 0.1821], ["C", 0.1667, 0.3333, 0.1821], ["C", 0.3333, 0.6667, 0.1821], ["C", 0.3333, 0.1667, 0.1821], ["C", 0.5, 0.5, 0.1821], ["C", 0.6667, 0.8333, 0.1821], ["C", 0.5, 1.0, 0.1821], ["C", 0.6667, 0.3333, 0.1821], ["C", 0.8333, 0.6667, 0.1821], ["C", 0.8333, 0.1667, 0.1821], ["Si", 1.0, 0.5, 0.2243], ["Si", 0.1667, 0.8333, 0.2243], ["Si", 0.0, 0.0, 0.2243], ["Si", 0.1667, 0.3333, 0.2243], ["Si", 0.3333, 0.6667, 0.2243], ["Si", 0.3333, 0.1667, 0.2243], ["Si", 0.5, 0.5, 0.2243], ["Si", 0.6667, 0.8333, 0.2243], ["Si", 0.5, 1.0, 0.2243], ["Si", 0.6667, 0.3333, 0.2243], ["Si", 0.8333, 0.6667, 0.2243], ["Si", 0.8333, 0.1667, 0.2243], ["C", 0.1667, 0.6667, 0.2383], ["C", 0.3333, 0.0, 0.2383], ["C", 0.1667, 0.1667, 0.2383], ["C", 0.3333, 0.5, 0.2383], ["C", 0.5, 0.8333, 0.2383], ["C", 0.5, 0.3333, 0.2383], ["C", 0.6667, 0.6667, 0.2383], ["C", 0.8333, 0.0, 0.2383], ["C", 0.6667, 0.1667, 0.2383], ["C", 0.8333, 0.5, 0.2383], ["C", 0.0, 0.8333, 0.2383], ["C", 0.0, 0.3333, 0.2383], ["H", 0.1667, 0.6667, 0.2621], ["H", 0.3333, 0.0, 0.2621], ["H", 0.1667, 0.1667, 0.2621], ["H", 0.3333, 0.5, 0.2621], ["H", 0.5, 0.8333, 0.2621], ["H", 0.5, 0.3333, 0.2621], ["H", 0.6667, 0.6667, 0.2621], ["H", 0.8333, 0.0, 0.2621], ["H", 0.6667, 0.1667, 0.2621], ["H", 0.8333, 0.5, 0.2621], ["H", 0.0, 0.8333, 0.2621], ["H", 0.0, 0.3333, 0.2621], ["O", 0.4351, 0.5416, 0.8054], ["O", 0.585, 0.311, 0.8526], ["Ti", 0.434, 0.9044, 0.7843], ["O", 0.0225, 0.7126, 0.9118], ["Ti", 0.987, 0.8406, 0.9402], ["O", 0.2685, 0.3333, 0.6979], ["O", 0.8739, 0.1171, 0.8616], ["Ti", 0.3792, 0.1814, 0.8592], ["O", 0.6737, 0.3584, 0.6468], ["O", 0.1177, 0.1343, 0.8071], ["Ti", 0.5926, 0.2525, 0.8119], ["O", 0.2267, 0.7832, 0.7685], ["O", 0.8526, 0.1929, 0.9631], ["O", 0.1805, 0.3295, 0.6466], ["Ti", 0.0744, 0.8306, 0.8787], ["O", 0.0037, 0.5426, 0.8054], ["O", 0.1616, 0.0012, 0.6932], ["O", 0.7161, 0.5301, 0.7046], ["O", 0.4582, 0.1757, 0.9089], ["Sc", 0.0707, 0.3128, 0.7208], ["Ti", 0.4904, 0.8349, 0.7126], ["O", 0.8333, 0.8246, 0.9164], ["O", 0.2793, 0.9892, 0.866], ["O", 0.2514, 0.245, 0.8637], ["Ti", 0.5604, 0.5191, 0.7821], ["O", 0.6368, 0.5087, 0.9118], ["Ti", 0.7053, 0.0166, 0.8387], ["O", 0.8353, 0.6836, 0.9637], ["O", 0.1777, 0.5138, 0.6978], ["Ti", 0.0086, 0.8281, 0.6708], ["O", 0.16, 0.8313, 0.9628], ["O", 0.3312, 0.6411, 0.6463], ["O", 0.3965, 0.6989, 0.8578], ["O", 0.6561, 0.67, 0.7517], ["Ti", 0.9468, 0.3556, 0.8084], ["O", 0.6971, 0.7095, 0.8053], ["Ti", 0.0192, 0.3056, 0.9383], ["O", 0.0678, 0.3307, 0.8316], ["O", 0.4843, 0.0012, 0.6471], ["Ti", 0.5296, 0.6679, 0.8381], ["O", 0.4904, 0.4846, 0.6504], ["O", 0.7625, 0.3823, 0.8963], ["O", 0.6477, 0.8196, 0.9636], ["Ti", 0.3629, 0.8469, 0.8637], ["O", 0.6984, 0.8486, 0.8561], ["Sc", 0.3632, 0.0313, 0.676], ["O", 0.5463, 0.0049, 0.8563], ["O", 0.976, 0.7813, 0.7468], ["Ti", 0.0125, 0.5202, 0.6876], ["O", 0.6616, 0.4255, 0.7954], ["Ti", 0.5121, 0.8484, 0.9332], ["O", 0.8537, 0.8377, 0.6947], ["Ti", 0.8084, 0.705, 0.7239], ["O", 0.2583, 0.0343, 0.755], ["O", 0.5748, 0.5523, 0.8584], ["O", 0.8707, 0.6759, 0.8616], ["Ti", 0.5868, 0.3995, 0.6772], ["O", 0.3308, 0.8559, 0.8194], ["O", 0.463, 0.6618, 0.6991], ["Sc", 0.1538, 0.639, 0.9329], ["O", 0.0284, 0.7037, 0.6984], ["O", 0.3347, 0.1439, 0.9635], ["Ti", 0.2757, 0.1826, 0.7774], ["O", 0.3117, 0.1594, 0.6465], ["O", 0.8297, 0.1409, 0.647], ["O", 0.8395, 0.9927, 0.8078], ["O", 0.487, 0.2324, 0.6938], ["O", 0.7574, 0.2247, 0.8204], ["Ti", 0.6411, 0.661, 0.9373], ["Ti", 0.6304, 0.3353, 0.9238], ["O", 0.3344, 0.6874, 0.9617], ["O", 0.0017, 0.9995, 0.6467], ["O", 0.0351, 0.8311, 0.8112], ["O", 0.3519, 0.8454, 0.9103], ["O", 0.8337, 0.9689, 0.7527], ["O", 0.9165, 0.3683, 0.7098], ["O", 0.9942, 0.1431, 0.6932], ["Ti", 0.7101, 0.5058, 0.8728], ["O", 0.6713, 0.3346, 0.9628], ["Sc", 0.8663, 0.8268, 0.8328], ["O", 0.6624, 0.9714, 0.6985], ["Ti", 0.3311, 0.0241, 0.9342], ["O", 0.1579, 0.9732, 0.9157], ["O", 0.4818, 0.9877, 0.9611], ["Ti", 0.6876, 0.8427, 0.7766], ["O", 0.422, 0.3507, 0.7642], ["O", 0.6908, 0.8499, 0.6467], ["O", 0.9941, 0.494, 0.6474], ["O", 0.9546, 0.2764, 0.7714], ["Ti", 0.1272, 0.7372, 0.8119], ["Ti", 0.1682, 0.858, 0.7373], ["O", 0.5705, 0.8702, 0.8068], ["O", 0.0018, 0.9685, 0.8648], ["Ti", 0.166, 0.1719, 0.6752], ["Ti", 0.8388, 0.9912, 0.8962], ["O", 0.5241, 0.5179, 0.9639], ["O", 0.9767, 0.1424, 0.9147], ["O", 0.5226, 0.8379, 0.7533], ["O", 0.53, 0.0943, 0.7835], ["O", 0.3425, 0.8815, 0.7105], ["O", 0.1439, 0.7286, 0.8571], ["O", 0.1624, 0.3278, 0.9638], ["O", 0.0055, 0.9845, 0.9648], ["O", 0.6717, 0.9748, 0.9125], ["Ti", 0.0756, 0.1708, 0.8462], ["Ti", 0.3328, 0.5186, 0.675], ["O", 0.0152, 0.4957, 0.9636], ["O", 0.1012, 0.456, 0.9135], ["O", 0.5164, 0.6903, 0.9171], ["O", 0.1327, 0.1954, 0.7527], ["Ti", 0.8069, 0.9963, 0.673], ["Ti", 0.9709, 0.1146, 0.7766], ["O", 0.3843, 0.1805, 0.8163], ["O", 0.1684, 0.8512, 0.6465], ["O", 0.8672, 0.6904, 0.646]]}, "structure_after_r2scan": {"lattice_angstrom": [[9.228, 5.328, 0.0], [-9.228, 5.328, 0.0], [0.0, 0.0, 44.91]], "sites_fractional": [["Si", 0.9992, 0.4981, 0.6107], ["Si", 0.1685, 0.8361, 0.6096], ["Si", 0.9995, 0.9993, 0.6092], ["Si", 0.1673, 0.3318, 0.6101], ["Si", 0.3335, 0.6633, 0.6102], ["Si", 0.3293, 0.1645, 0.6099], ["Si", 0.4986, 0.4965, 0.6121], ["Si", 0.6693, 0.8341, 0.6106], ["Si", 0.4984, 0.9999, 0.6115], ["Si", 0.6682, 0.3355, 0.6104], ["Si", 0.8386, 0.6689, 0.6101], ["Si", 0.8324, 0.1626, 0.6107], ["C", 0.1671, 0.6664, 0.5972], ["C", 0.334, 0.0009, 0.5959], ["C", 0.1651, 0.1658, 0.5957], ["C", 0.3347, 0.498, 0.5963], ["C", 0.5004, 0.8328, 0.5974], ["C", 0.4989, 0.332, 0.5971], ["C", 0.6664, 0.664, 0.598], ["C", 0.8336, 0.9988, 0.5955], ["C", 0.6672, 0.167, 0.5974], ["C", 0.8348, 0.5005, 0.5963], ["C", 0.0017, 0.8346, 0.5954], ["C", 0.9997, 0.3317, 0.5971], ["Si", 0.1667, 0.6666, 0.5545], ["Si", 0.3335, 0.0003, 0.5541], ["Si", 0.1661, 0.1663, 0.5539], ["Si", 0.334, 0.4995, 0.5543], ["Si", 0.5001, 0.8333, 0.5548], ["Si", 0.4996, 0.3332, 0.5546], ["Si", 0.6661, 0.6657, 0.5549], ["Si", 0.8334, 0.9998, 0.5539], ["Si", 0.6667, 0.1667, 0.5548], ["Si", 0.8337, 0.5001, 0.5543], ["Si", 0.0003, 0.8337, 0.5538], ["Si", 0.9997, 0.3327, 0.5546], ["C", 0.1667, 0.5, 0.5402], ["C", 0.3333, 0.8333, 0.5402], ["C", 0.1667, 1.0, 0.5402], ["C", 0.3333, 0.3333, 0.5402], ["C", 0.5, 0.6667, 0.5402], ["C", 0.5, 0.1667, 0.5402], ["C", 0.6667, 0.5, 0.5402], ["C", 0.8333, 0.8333, 0.5402], ["C", 0.6667, 1.0, 0.5402], ["C", 0.8333, 0.3333, 0.5402], ["C", 0.0, 0.6667, 0.5402], ["C", 0.0, 0.1667, 0.5402], ["Si", 0.1667, 0.5, 0.4981], ["Si", 0.3333, 0.8333, 0.4981], ["Si", 0.1667, 1.0, 0.4981], ["Si", 0.3333, 0.3333, 0.4981], ["Si", 0.5, 0.6667, 0.4981], ["Si", 0.5, 0.1667, 0.4981], ["Si", 0.6667, 0.5, 0.4981], ["Si", 0.8333, 0.8333, 0.4981], ["Si", 0.6667, 1.0, 0.4981], ["Si", 0.8333, 0.3333, 0.4981], ["Si", 0.0, 0.6667, 0.4981], ["Si", 0.0, 0.1667, 0.4981], ["C", 0.1667, 0.6667, 0.484], ["C", 0.3333, 0.0, 0.484], ["C", 0.1667, 0.1667, 0.484], ["C", 0.3333, 0.5, 0.484], ["C", 0.5, 0.8333, 0.484], ["C", 0.5, 0.3333, 0.484], ["C", 0.6667, 0.6667, 0.484], ["C", 0.8333, 0.0, 0.484], ["C", 0.6667, 0.1667, 0.484], ["C", 0.8333, 0.5, 0.484], ["C", 0.0, 0.8333, 0.484], ["C", 0.0, 0.3333, 0.484], ["Si", 0.1667, 0.6667, 0.442], ["Si", 0.3333, 0.0, 0.442], ["Si", 0.1667, 0.1667, 0.442], ["Si", 0.3333, 0.5, 0.442], ["Si", 0.5, 0.8333, 0.442], ["Si", 0.5, 0.3333, 0.442], ["Si", 0.6667, 0.6667, 0.442], ["Si", 0.8333, 0.0, 0.442], ["Si", 0.6667, 0.1667, 0.442], ["Si", 0.8333, 0.5, 0.442], ["Si", 0.0, 0.8333, 0.442], ["Si", 0.0, 0.3333, 0.442], ["C", 1.0, 0.5, 0.4281], ["C", 0.1667, 0.8333, 0.4281], ["C", 0.0, 0.0, 0.4281], ["C", 0.1667, 0.3333, 0.4281], ["C", 0.3333, 0.6667, 0.4281], ["C", 0.3333, 0.1667, 0.4281], ["C", 0.5, 0.5, 0.4281], ["C", 0.6667, 0.8333, 0.4281], ["C", 0.5, 1.0, 0.4281], ["C", 0.6667, 0.3333, 0.4281], ["C", 0.8333, 0.6667, 0.4281], ["C", 0.8333, 0.1667, 0.4281], ["Si", 1.0, 0.5, 0.3859], ["Si", 0.1667, 0.8333, 0.3859], ["Si", 0.0, 0.0, 0.3859], ["Si", 0.1667, 0.3333, 0.3859], ["Si", 0.3333, 0.6667, 0.3859], ["Si", 0.3333, 0.1667, 0.3859], ["Si", 0.5, 0.5, 0.3859], ["Si", 0.6667, 0.8333, 0.3859], ["Si", 0.5, 1.0, 0.3859], ["Si", 0.6667, 0.3333, 0.3859], ["Si", 0.8333, 0.6667, 0.3859], ["Si", 0.8333, 0.1667, 0.3859], ["C", 0.1667, 0.6667, 0.3719], ["C", 0.3333, 0.0, 0.3719], ["C", 0.1667, 0.1667, 0.3719], ["C", 0.3333, 0.5, 0.3719], ["C", 0.5, 0.8333, 0.3719], ["C", 0.5, 0.3333, 0.3719], ["C", 0.6667, 0.6667, 0.3719], ["C", 0.8333, 0.0, 0.3719], ["C", 0.6667, 0.1667, 0.3719], ["C", 0.8333, 0.5, 0.3719], ["C", 0.0, 0.8333, 0.3719], ["C", 0.0, 0.3333, 0.3719], ["H", 0.1667, 0.6667, 0.3481], ["H", 0.3333, 0.0, 0.3481], ["H", 0.1667, 0.1667, 0.3481], ["H", 0.3333, 0.5, 0.3481], ["H", 0.5, 0.8333, 0.3481], ["H", 0.5, 0.3333, 0.3481], ["H", 0.6667, 0.6667, 0.3481], ["H", 0.8333, 0.0, 0.3481], ["H", 0.6667, 0.1667, 0.3481], ["H", 0.8333, 0.5, 0.3481], ["H", 0.0, 0.8333, 0.3481], ["H", 0.0, 0.3333, 0.3481], ["Si", 0.0008, 0.4984, 0.0], ["Si", 0.1642, 0.8322, 0.0001], ["Si", 0.9994, 0.9993, 0.001], ["Si", 0.1657, 0.333, 0.0002], ["Si", 0.3321, 0.6697, 0.9983], ["Si", 0.3317, 0.1636, 0.0002], ["Si", 0.501, 0.5019, 0.0001], ["Si", 0.6635, 0.833, 0.0003], ["Si", 0.4963, 0.999, 0.9987], ["Si", 0.6663, 0.3332, 0.9994], ["Si", 0.8318, 0.6679, 0.0005], ["Si", 0.8351, 0.1711, 0.9989], ["C", 0.166, 0.6671, 0.0136], ["C", 0.3317, 0.9982, 0.0139], ["C", 0.1669, 0.1667, 0.0138], ["C", 0.3333, 0.5021, 0.0127], ["C", 0.4983, 0.8345, 0.0135], ["C", 0.4988, 0.3329, 0.0131], ["C", 0.6663, 0.668, 0.0145], ["C", 0.8319, 0.001, 0.013], ["C", 0.6646, 0.1656, 0.0127], ["C", 0.8329, 0.5002, 0.013], ["C", 0.9991, 0.8324, 0.0146], ["C", 0.0003, 0.3335, 0.0148], ["Si", 0.1667, 0.6667, 0.0558], ["Si", 0.3331, 0.9993, 0.056], ["Si", 0.1668, 0.1667, 0.056], ["Si", 0.3332, 0.5008, 0.0555], ["Si", 0.4994, 0.8336, 0.0557], ["Si", 0.4996, 0.3331, 0.0557], ["Si", 0.6667, 0.667, 0.0562], ["Si", 0.8329, 0.0003, 0.0556], ["Si", 0.6661, 0.1661, 0.0554], ["Si", 0.8333, 0.4999, 0.0557], ["Si", 0.9999, 0.8328, 0.0563], ["Si", 0.0, 0.3333, 0.0562], ["C", 0.1667, 0.5, 0.07], ["C", 0.3333, 0.8333, 0.07], ["C", 0.1667, 1.0, 0.07], ["C", 0.3333, 0.3333, 0.07], ["C", 0.5, 0.6667, 0.07], ["C", 0.5, 0.1667, 0.07], ["C", 0.6667, 0.5, 0.07], ["C", 0.8333, 0.8333, 0.07], ["C", 0.6667, 1.0, 0.07], ["C", 0.8333, 0.3333, 0.07], ["C", 0.0, 0.6667, 0.07], ["C", 0.0, 0.1667, 0.07], ["Si", 0.1667, 0.5, 0.1121], ["Si", 0.3333, 0.8333, 0.1121], ["Si", 0.1667, 1.0, 0.1121], ["Si", 0.3333, 0.3333, 0.1121], ["Si", 0.5, 0.6667, 0.1121], ["Si", 0.5, 0.1667, 0.1121], ["Si", 0.6667, 0.5, 0.1121], ["Si", 0.8333, 0.8333, 0.1121], ["Si", 0.6667, 1.0, 0.1121], ["Si", 0.8333, 0.3333, 0.1121], ["Si", 0.0, 0.6667, 0.1121], ["Si", 0.0, 0.1667, 0.1121], ["C", 0.1667, 0.6667, 0.1262], ["C", 0.3333, 0.0, 0.1262], ["C", 0.1667, 0.1667, 0.1262], ["C", 0.3333, 0.5, 0.1262], ["C", 0.5, 0.8333, 0.1262], ["C", 0.5, 0.3333, 0.1262], ["C", 0.6667, 0.6667, 0.1262], ["C", 0.8333, 0.0, 0.1262], ["C", 0.6667, 0.1667, 0.1262], ["C", 0.8333, 0.5, 0.1262], ["C", 0.0, 0.8333, 0.1262], ["C", 0.0, 0.3333, 0.1262], ["Si", 0.1667, 0.6667, 0.1682], ["Si", 0.3333, 0.0, 0.1682], ["Si", 0.1667, 0.1667, 0.1682], ["Si", 0.3333, 0.5, 0.1682], ["Si", 0.5, 0.8333, 0.1682], ["Si", 0.5, 0.3333, 0.1682], ["Si", 0.6667, 0.6667, 0.1682], ["Si", 0.8333, 0.0, 0.1682], ["Si", 0.6667, 0.1667, 0.1682], ["Si", 0.8333, 0.5, 0.1682], ["Si", 0.0, 0.8333, 0.1682], ["Si", 0.0, 0.3333, 0.1682], ["C", 1.0, 0.5, 0.1821], ["C", 0.1667, 0.8333, 0.1821], ["C", 0.0, 0.0, 0.1821], ["C", 0.1667, 0.3333, 0.1821], ["C", 0.3333, 0.6667, 0.1821], ["C", 0.3333, 0.1667, 0.1821], ["C", 0.5, 0.5, 0.1821], ["C", 0.6667, 0.8333, 0.1821], ["C", 0.5, 1.0, 0.1821], ["C", 0.6667, 0.3333, 0.1821], ["C", 0.8333, 0.6667, 0.1821], ["C", 0.8333, 0.1667, 0.1821], ["Si", 1.0, 0.5, 0.2243], ["Si", 0.1667, 0.8333, 0.2243], ["Si", 0.0, 0.0, 0.2243], ["Si", 0.1667, 0.3333, 0.2243], ["Si", 0.3333, 0.6667, 0.2243], ["Si", 0.3333, 0.1667, 0.2243], ["Si", 0.5, 0.5, 0.2243], ["Si", 0.6667, 0.8333, 0.2243], ["Si", 0.5, 1.0, 0.2243], ["Si", 0.6667, 0.3333, 0.2243], ["Si", 0.8333, 0.6667, 0.2243], ["Si", 0.8333, 0.1667, 0.2243], ["C", 0.1667, 0.6667, 0.2383], ["C", 0.3333, 0.0, 0.2383], ["C", 0.1667, 0.1667, 0.2383], ["C", 0.3333, 0.5, 0.2383], ["C", 0.5, 0.8333, 0.2383], ["C", 0.5, 0.3333, 0.2383], ["C", 0.6667, 0.6667, 0.2383], ["C", 0.8333, 0.0, 0.2383], ["C", 0.6667, 0.1667, 0.2383], ["C", 0.8333, 0.5, 0.2383], ["C", 0.0, 0.8333, 0.2383], ["C", 0.0, 0.3333, 0.2383], ["H", 0.1667, 0.6667, 0.2621], ["H", 0.3333, 0.0, 0.2621], ["H", 0.1667, 0.1667, 0.2621], ["H", 0.3333, 0.5, 0.2621], ["H", 0.5, 0.8333, 0.2621], ["H", 0.5, 0.3333, 0.2621], ["H", 0.6667, 0.6667, 0.2621], ["H", 0.8333, 0.0, 0.2621], ["H", 0.6667, 0.1667, 0.2621], ["H", 0.8333, 0.5, 0.2621], ["H", 0.0, 0.8333, 0.2621], ["H", 0.0, 0.3333, 0.2621], ["O", 0.4229, 0.5402, 0.804], ["O", 0.5733, 0.3024, 0.8526], ["Ti", 0.4237, 0.8998, 0.7834], ["O", 0.0158, 0.7084, 0.9117], ["Ti", 0.981, 0.8413, 0.9405], ["O", 0.2677, 0.3316, 0.6978], ["O", 0.8638, 0.1093, 0.8612], ["Ti", 0.3671, 0.1742, 0.8589], ["O", 0.6718, 0.3568, 0.6467], ["O", 0.1057, 0.1168, 0.8062], ["Ti", 0.582, 0.2481, 0.8119], ["O", 0.2186, 0.776, 0.7677], ["O", 0.8492, 0.1923, 0.9631], ["O", 0.1797, 0.3293, 0.6466], ["Ti", 0.063, 0.8225, 0.8787], ["O", 0.9987, 0.5347, 0.804], ["O", 0.1609, 0.0008, 0.6931], ["O", 0.7172, 0.5356, 0.7043], ["O", 0.4485, 0.1735, 0.909], ["Sc", 0.0657, 0.3112, 0.7202], ["Ti", 0.4893, 0.834, 0.7117], ["O", 0.8277, 0.8242, 0.9163], ["O", 0.2699, 0.9829, 0.8659], ["O", 0.2363, 0.2352, 0.8625], ["Ti", 0.5473, 0.5118, 0.7814], ["O", 0.6248, 0.5063, 0.9113], ["Ti", 0.6937, 0.0094, 0.8383], ["O", 0.8311, 0.6828, 0.9636], ["O", 0.1761, 0.5117, 0.6975], ["Ti", 0.0092, 0.8272, 0.6704], ["O", 0.1567, 0.832, 0.9627], ["O", 0.3305, 0.6401, 0.6464], ["O", 0.3836, 0.6925, 0.8574], ["O", 0.6414, 0.6623, 0.7516], ["Ti", 0.9338, 0.3451, 0.8057], ["O", 0.6838, 0.7032, 0.805], ["Ti", 0.0163, 0.3076, 0.9391], ["O", 0.051, 0.3138, 0.8284], ["O", 0.485, 0.0014, 0.6473], ["Ti", 0.5163, 0.6603, 0.8377], ["O", 0.4884, 0.4832, 0.6503], ["O", 0.7487, 0.3776, 0.8968], ["O", 0.6447, 0.8191, 0.9635], ["Ti", 0.3518, 0.8411, 0.8633], ["O", 0.6853, 0.8405, 0.8551], ["Sc", 0.3638, 0.0325, 0.6755], ["O", 0.536, 0.9983, 0.8561], ["O", 0.9683, 0.7704, 0.7455], ["Ti", 0.0136, 0.5207, 0.687], ["O", 0.6513, 0.4227, 0.7963], ["Ti", 0.5056, 0.8488, 0.9336], ["O", 0.8533, 0.8385, 0.6944], ["Ti", 0.7988, 0.7069, 0.7239], ["O", 0.2473, 0.0246, 0.7544], ["O", 0.5612, 0.543, 0.8572], ["O", 0.8573, 0.6674, 0.8618], ["Ti", 0.5873, 0.4006, 0.6766], ["O", 0.3214, 0.8515, 0.8189], ["O", 0.4623, 0.6599, 0.6991], ["Sc", 0.149, 0.638, 0.9337], ["O", 0.0401, 0.7077, 0.6976], ["O", 0.3304, 0.1434, 0.9636], ["Ti", 0.2649, 0.1714, 0.7767], ["O", 0.3106, 0.1593, 0.6465], ["O", 0.8289, 0.1403, 0.647], ["O", 0.8298, 0.9868, 0.8074], ["O", 0.4876, 0.235, 0.6938], ["O", 0.7467, 0.2189, 0.8195], ["Ti", 0.6348, 0.6617, 0.9377], ["Ti", 0.6174, 0.3341, 0.9245], ["O", 0.3319, 0.6885, 0.9617], ["O", 0.9999, 0.9983, 0.6467], ["O", 0.0201, 0.8175, 0.8105], ["O", 0.3473, 0.8453, 0.9102], ["O", 0.8301, 0.9508, 0.7525], ["O", 0.9152, 0.3693, 0.7096], ["O", 0.9921, 0.1421, 0.693], ["Ti", 0.6973, 0.4982, 0.8729], ["O", 0.6667, 0.3338, 0.9628], ["Sc", 0.853, 0.8161, 0.8323], ["O", 0.6626, 0.9697, 0.6987], ["Ti", 0.3223, 0.0213, 0.9347], ["O", 0.1503, 0.9707, 0.9155], ["O", 0.4782, 0.9874, 0.9612], ["Ti", 0.6757, 0.8346, 0.7763], ["O", 0.4133, 0.3417, 0.7642], ["O", 0.6891, 0.8479, 0.6467], ["O", 0.9942, 0.4934, 0.6471], ["O", 0.9392, 0.2616, 0.7694], ["Ti", 0.1184, 0.7297, 0.8108], ["Ti", 0.1602, 0.8487, 0.7356], ["O", 0.5614, 0.8675, 0.8064], ["O", 0.991, 0.9598, 0.8639], ["Ti", 0.1649, 0.1716, 0.6746], ["Ti", 0.8323, 0.9925, 0.8972], ["O", 0.5202, 0.517, 0.9638], ["O", 0.972, 0.1433, 0.9147], ["O", 0.5185, 0.8374, 0.753], ["O", 0.5168, 0.0895, 0.7833], ["O", 0.3425, 0.8816, 0.7102], ["O", 0.1329, 0.7233, 0.8563], ["O", 0.1598, 0.3281, 0.9638], ["O", 0.0017, 0.985, 0.9648], ["O", 0.6661, 0.9773, 0.9129], ["Ti", 0.0611, 0.157, 0.8448], ["Ti", 0.3316, 0.5165, 0.6744], ["O", 0.0123, 0.4937, 0.9638], ["O", 0.0955, 0.4563, 0.9136], ["O", 0.5105, 0.6911, 0.9171], ["O", 0.1268, 0.191, 0.7526], ["Ti", 0.8065, 0.9953, 0.6722], ["Ti", 0.962, 0.1034, 0.7757], ["O", 0.3729, 0.1724, 0.8165], ["O", 0.1685, 0.8529, 0.6462], ["O", 0.8673, 0.6885, 0.6462]]}, "definitions": "The barrier for holes is the channel's valence edge less the insulator's, and that for electrons is the insulator's conduction edge less the channel's. By our own rule, the glass's valence edge passes over one filled level for every 20 anions, which in oxides usually puts it 0.2 to 0.7 eV under the highest, and with nitrogen can put it further. Its conduction edge passes over up to as many empty levels that are spread over fewer than ten atoms.", "run_times": ["r²SCAN and HSE06 on the channel's crystal (8 atoms): 8 s on 16 vCPUs (Intel Xeon).", "melt, quench and vibrations of the glass with PET-MAD, 6 runs (106 atoms): 1,578 to 1,669 s each on 4 vCPUs (AMD EPYC).", "r²SCAN relaxation of the glass in the DFT code, 6 runs (106 atoms): 140 to 824 s each on 16 vCPUs (AMD EPYC, Intel Xeon).", "levels of the glass in the DFT code, once with HSE06 and twice with dielectric-dependent PBE0, 6 runs (106 atoms): 296 to 1,146 s each on 16 vCPUs (AMD EPYC, Intel Xeon).", "melt and quench of the insulator on the channel with PET-MAD, 10 runs (283 atoms): 790 to 1,764 s each on 16 vCPUs (AMD EPYC, Intel Xeon).", "r²SCAN relaxation of the stack in the DFT code, 10 runs (379 atoms): 223 to 620 s each on 16 vCPUs (AMD EPYC, Intel Xeon)."]}